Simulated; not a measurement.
{"formula": "Nb2WMn", "space_group": "P4/mmm", "property": "magnetic ground state among collinear orders", "method": {"name": "r²SCAN", "program": "dft", "known_error": "On metals of V to Ni other than oxides and halides in our tests, it told rightly whether a magnet has a net moment or is an antiferromagnet in 82 of 96, made strong magnets' net moments 14% too large on average, and gave moments to 13 of 22 that have no magnetic order. Its competing phases and elements may have used any of our builds. Put on one zero, their energies agreed within 0.13 meV per atom in nine of ten, but about one magnetic run in fifty ended in another state."}, "notes": ["The moments are spins alone, and a site's is that within a sphere whose radius is about 0.4 of its atom's shortest bond.", "The values with spin–orbit coupling rest on a further run, with no atom moved and the spins started along c. All the others leave it out.", "Plain r²SCAN's moments in the antiferromagnetic metals that we tested were about right where the measured ones are large, but 1 to 2 μB too high where those are about 2 μB or less. Plain r²SCAN also gives moments, small or large, to many metals that have no magnetic order."], "caution": "Some of these results are doubtful; see the notes after them.", "values": {"magnetic_order": "antiferromagnetic", "kind_of_order_is_decided_in_this_method": true, "net_moment_μB_per_formula_unit": 0.0, "site_moments_μB": {"Mn": [2.85, -2.85]}, "with_spin_orbit": {"sizes_of_spin_moments_μB": {"Mn": 2.85}}, "without_it_on_the_same_k_points": {"sizes_of_spin_moments_μB": {"Mn": 2.85}}, "list_of_orders": [{"order": "the ground state's order (spins opposed in none of the Mn–Mn pairs at 3.16 Å and all at 4.45 Å)", "energy_meV_per_magnetic_atom": -74}, {"order": "parallel spins (1.0 μB on Mn)", "energy_meV_per_magnetic_atom": -22}, {"order": "spins opposed in none of the Mn–Mn pairs at 3.16 Å and half at 4.45 Å (0.3 μB on Mn)", "energy_meV_per_magnetic_atom": -0.4}, {"order": "no moments", "energy_meV_per_magnetic_atom": 0}, {"order": "spins opposed in all of the Mn–Mn pairs at 3.16 Å and none at 4.45 Å", "energy_meV_per_magnetic_atom": 29}]}, "structure": {"cell": {"a": 4.506, "c": 3.189}, "sites": [["Nb", "2e", 0, 0.5, 0.5], ["W", "1a", 0, 0, 0], ["Mn", "1c", 0.5, 0.5, 0]], "relaxed_in": "r²SCAN", "starting_structure": "a calculated one from the Alexandria database"}, "ground_state": {"method": "r²SCAN", "program": "dft", "energy_above_hull_meV_per_atom": 80}, "notes_on_the_results": {"notes": ["By their coarse meshes of k-points, the list's energies can be several meV off.", "Spins are parallel out to 3.19 Å, and opposed in all of the Mn–Mn pairs at 4.51 Å and in all at 5.52 Å. The spins form alternating (110) layers, 3.2 Å apart.", "This is the lowest state found from 15 collinear starts. The list's distances and energies, per Mn, are from rougher runs with fewer k-points, on the structure relaxed from parallel spins. With the two compared states relaxed and with the full k-points, this state lies 101 meV per Mn below parallel spins. The list leaves out further states, from +32 up."]}}